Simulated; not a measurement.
{"formula": "Mg4ZrN4", "space_group": "P-1", "property": "point defect", "of": {"defect": "interstitial Zr"}, "method": {"name": "HSE06 supercell at one k-point, with the atoms held where r²SCAN left them after a search in PBEsol, and corrected for its size", "program": "VASP 6.6.1, with our DFT code for the band gap and the permittivities, and pydefect 0.10.1 for the correction"}, "notes": ["Charges from +4 to +2 were calculated, in a supercell of 72 atoms whose images lie 10.4 Å apart. There, at one mean-value k-point, away from Γ, VASP relaxed eleven defect structures with PBEsol, and then, with r²SCAN, the best at each charge that the defect held. A relaxation stops, often at its first step in the second functional, once it is predicted to gain under 4 meV more in the first or 8 meV in the second, and that gain is counted. One that runs out of steps may have up to 50 meV left. The size correction (after Kumagai and Oba) uses a static permittivity of 12.3 to 16.7 by axis.", "Where Zr has a partly filled d or f shell, its levels are less sure, since its structures and spins come from semilocal functionals, and a hybrid too can misplace such a shell.", "Each charge's spin was chosen at a k-point that splits degenerate levels, and in PBEsol unless another came close there, so a higher one may be the true one. Only its likeliest places were calculated, so a lower one may have been missed. Only the nearest neighbours are listed, so longer bonds may be left out.", "The remaining notes are on the crystal's structure and ground state.", "The gap in r²SCAN is typically 20 to 30% too narrow, by our tests."], "caution": "Some of these results are doubtful; see the notes after them.", "structure": {"cell": {"a": 5.596, "b": 5.639, "c": 8.385, "alpha": 70.53, "beta": 81.18, "gamma": 67.37}, "sites": [["Mg", "2i", 0.2175, 0.3341, 0.2824], ["Mg", "2i", 0.2402, 0.5535, 0.9287], ["Mg", "2i", 0.2445, 0.9963, 0.0808], ["Mg", "2i", 0.2572, 0.7359, 0.5003], ["Zr", "2i", 0.2306, 0.1092, 0.7172], ["N", "2i", 0.0056, 0.0846, 0.3043], ["N", "2i", 0.0219, 0.3168, 0.8826], ["N", "2i", 0.3465, 0.3388, 0.4947], ["N", "2i", 0.4952, 0.8009, 0.8993]], "relaxed_in": "r²SCAN", "starting_structure": "a calculated one from the Materials Project"}, "values": {"host_band_gap_eV": 2.41, "stable_charges": null, "transition_levels": [{"charges": "+4/+3", "above_valence_band_eV": 1.56, "below_conduction_band_eV": 0.85}, {"charges": "+3/+2", "above_valence_band_eV": 1.94, "below_conduction_band_eV": 0.47}, {"charges": "+2/+1", "above_valence_band_eV": null, "below_conduction_band_eV": null}, {"charges": "+1/0", "above_valence_band_eV": null, "below_conduction_band_eV": null}]}, "ground_state": {"method": "r²SCAN", "program": "our DFT code", "energy_above_hull_meV_per_atom": 115, "magnetic_order": "none"}, "notes_on_the_results": {"notes": ["VASP then ran HSE06 on three of the defect's structures and on the perfect cell, with the atoms held. Those are the states that were stable in r²SCAN or might become so, with any other spin that lay lowest in PBEsol but that neither of the two could hold, and the hybrid hasn't tested any other charge. The valence-band top is the perfect cell's highest level, moved by r²SCAN's step from its k-point to the true top, and the gap of 2.4 eV is HSE06's by our DFT code.", "As the Fermi level rises through the gap, the defect's charge seems to go from +4 to +3, then +2, then +1, then 0. (+4/+3) lies 1.56 eV above the valence-band top and 0.85 eV below the conduction-band bottom. (+3/+2) lies 1.94 eV above the valence-band top and 0.47 eV below the conduction-band bottom. (+2/+1) isn't settled: at a charge of +1, a further electron may well be held like the one before it, but this method can't show by how much. (+1/0) isn't settled: at a charge of +1, a further electron may well be held like the one before it, but this method can't show by how much. It isn't known whether the defect can turn negative.", "Counting from the valence-band top, the study from r²SCAN's energies, in the same gap, has (+4/+3) at 1.59 eV; (+3/+2) at 1.98 eV; (+2/+1) not settled; (+1/0) not settled. Not all of that study's levels are settled.", "At a charge of +4, it has 4 N at 2.03 to 2.22 Å, and one Mg atom has moved 1.3 Å away from it. At a charge of +3, with one unpaired electron and 50% of the atoms' spin on one Zr, it has 4 N at 2.06 to 2.31 Å, and one Mg atom has moved 1.3 Å away from it. At a charge of +2, with two unpaired electrons and 38% of the atoms' spin on two Zr, it has 4 N at 2.05 to 2.22 Å, and one Mg atom has moved 1.4 Å away from it.", "HSE06 often makes so wide a gap too narrow, by a few tenths of an eV or, in the widest, by over 2 eV, so levels may lie further from one edge or both than is given, and one just inside the true gap may be missed."], "on_the_method": {"known_error": "This sort of defect wasn't checked systematically, but donors' levels deeper than 0.1 eV were 0.3 eV from measured ones on average, and anion vacancies' 0.5 eV."}}, "run_times": {"this_property": ["Our DFT code, r²SCAN single point (18 atoms, 48 k-points): 8 s on 4 vCPUs (AMD EPYC 9R45).", "Our DFT code, HSE06 single point with band energies (18 atoms, 48 k-points, bands at 2 k-points): 1.9 min on 16 vCPUs (AMD EPYC).", "Our DFT code, r²SCAN single point with band energies (18 atoms, 90 k-points, bands at 4 k-points): 8 s on 16 vCPUs (AMD EPYC).", "Our DFT code, r²SCAN DFPT Γ-point phonons, permittivity and Born charges with their ground state (18 atoms, 75 k-points, further k-points of its own for the field's response): 71 s on 16 vCPUs (AMD EPYC).", "pydefect, finite-size charge corrections, 17 runs: 2 to 3 s each on 4 vCPUs, summing to 41 s.", "Its runs, timed or not, include those on the perfect crystal, and the semilocal search for the defect's structures."]}}